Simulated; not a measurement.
{"formula": "PbOs2O2Cl6", "space_group": "Immm", "property": "magnetic ground state among collinear orders", "method": {"name": "r²SCAN+rVV10", "program": "dft", "known_error": "On insulators without a U in our tests, it told rightly whether a magnet has a net moment or is an antiferromagnet in 124 of 135, missed measured ordered moments by 0.4 μB on average, and gave an order to 9 of 22 that really have none. Its competing phases and elements may have used any of our builds. Put on one zero, their energies agreed within 0.13 meV per atom in nine of ten, but about one magnetic run in fifty ended in another state."}, "notes": ["The moments are spins alone, and a site's is that within a sphere whose radius is about 0.4 of its atom's shortest bond. That holds only a third to three quarters of a 4d or 5d ion's spin.", "The ground state leaves out spin–orbit coupling, which may narrow or close its gap.", "Without a U, the gap in r²SCAN+rVV10 of a compound with moments on an open d shell can be several times too narrow."], "caution": "Some of these results are doubtful; see the notes after them.", "structure": {"cell": {"a": 3.707, "b": 10.548, "c": 11.368}, "sites": [["Pb", "2a", 0, 0, 0], ["Os", "4h", 0, 0.1699, 0.5], ["O", "4g", 0, 0.3297, 0], ["Cl", "4i", 0, 0, 0.3608], ["Cl", "8l", 0, 0.3354, 0.3574]], "relaxed_in": "r²SCAN+rVV10", "starting_structure": "a calculated one, made by putting other elements into a structure from the Materials Project or the Crystallography Open Database and relaxing it with the learned potential PET-OMat"}, "values": {"magnetic_order": "antiferromagnetic", "kind_of_order_is_decided_in_this_method": true, "net_moment_μB_per_formula_unit": 0.0, "site_moments_μB": {"Os": [0.4, -0.4]}, "list_of_orders": [{"order": "the ground state's order (spins opposed in all of the Os–Os pairs at 3.59 Å, all at 3.69 Å and all at 6.98 Å)", "energy_meV_per_magnetic_atom": -55}, {"order": "spins opposed in all of the Os–Os pairs at 3.59 Å, all at 3.69 Å and none at 6.98 Å", "energy_meV_per_magnetic_atom": -55}, {"order": "spins opposed in none of the Os–Os pairs at 3.59 Å, all at 3.69 Å and all at 6.98 Å", "energy_meV_per_magnetic_atom": -54}, {"order": "spins opposed in none of the Os–Os pairs at 3.59 Å, all at 3.69 Å and none at 6.98 Å", "energy_meV_per_magnetic_atom": -54}, {"order": "no moments", "energy_meV_per_magnetic_atom": 0}]}, "ground_state": {"method": "r²SCAN+rVV10", "program": "dft", "energy_above_hull_meV_per_atom": 9}, "notes_on_the_results": {"notes": ["By their coarse meshes of k-points, the list's energies can be several meV off.", "Spins are opposed in all of the Os–Os pairs at 3.58 Å and in all at 3.71 Å. The pairs that O bridges at over 140° are Os–O–Os at 3.71 Å (180°), all opposed.", "This is the lowest state found from 18 collinear starts. The list's distances and energies, per Os, are from rougher runs with fewer k-points, on the structure relaxed from parallel spins. With the two compared states relaxed and with the full k-points, this state lies 42 meV per Os below the state without moments. The list leaves out further states, from −2.6 up. In the list, the state at 0 is a metal.", "Its bands and formation energy have no values with spin–orbit coupling, since the further runs for that didn't find the crystal's gap again, even without the coupling.", "The sizes of their spin moments in μB with the coupling, and in brackets without it, are: Os 0.40 (0.45).", "The ground state leaves out spin–orbit coupling, which is strong on Os, and can change or remove the moments, and with them the order and any gap."]}}